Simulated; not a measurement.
{"fragment": "SiHCl2", "formula": "SiHCl2", "covered_by": "Si*, 14 in the cell, or 14.4 a nm²", "face": "CsCl-type RuSi(110)", "about": "Part of a network of reactions for the thermal atomic layer deposition of RuSi on itself. The slab was cut from the crystal at rev-vdW-DF2's lattice (a = 2.931 Å), and is 6.3 Å thick, with its lowest 50% of atoms held and Ru and Si outermost. In rev-vdW-DF2 it had the lowest surface energy of 8 endings of 5 low-index faces that aren't polar, each in its smallest cell, at chemical potentials midway between those of the film's equilibria with its two neighbouring solids. In rev-vdW-DF2's tests of this slab with Cl, CO and an adatom, a finer k-mesh than the energies' moved an energy of adsorption by up to 0.03 eV (1.5%), a wider cell (where the site was the same) by 0.02 eV (1.1%), and more held layers by 0.04 eV (2.2%), where the percentages are of those energies' mean size. The film is taken to be this form of the crystal, though it may grow in another, or be amorphous.", "method": "Plane-wave PAW DFT in our DFT code. rev-vdW-DF2 made the structures and vibrations, from starts that learned potentials proposed, and r²SCAN+rVV10, optB88-vdW and RPBE are single points on those structures. optB88-vdW is close kin to rev-vdW-DF2, so their agreement shows little. RPBE has no dispersion, so it binds large fragments too weakly, to the slab and to each other. A star marks what is adsorbed. Energies are electronic, with no zero-point energy unless they say so. PET-MAD ran with D3 dispersion. The slab is Ru32Si32, with its lowest 32 atoms held, in a cell of 0.97 nm² by 25 Å, with a dipole correction. Its k-mesh is 2×2 shifted for structures and 3×3 for energies, which are extrapolated from a Gaussian smearing of 0.2 eV. Each energy had a search for lower electronic states. rev-vdW-DF2's also tested for a magnet, and the other methods have spin only where it found one. In a bond or a structure the slab's atoms are marked (s) and the layer's (l), and z is from the slab's highest atom under the layer alone. Atoms count as bonded within 1.22 times the sum of their covalent radii plus 0.1 Å, and hollows of different stacking aren't told apart. Wavenumbers are with the slab held still, so by the reduced mass the stretch of a bond to one of its atoms is too low, by up to about half where that atom is much the lighter. The layer is held still too, so the stretch of a heavy atom's bond to one of its light atoms can be several times too low. The layer serves as the surface. Its atoms stay near their places in the lowest arrangement found in which all touch the slab, and none of the slab's moves by over about 1.8 Å. Each energy is taken against that layer alone. Whatever the equation names is added to the whole layer. Whether such a layer would form, or last at a process's temperature, isn't tested here.", "the_layer_alone_in_rev-vdW-DF2": {"copies_by_their_bonds": {"Si to 1 Ru and 1 Si": 10, "Si to 2 Ru and 1 Si": 4}, "contacts_of_bonding_length_between_copies": {"Si–Si": 22}}, "known_errors": ["Against 9 binding energies of H, O and small molecules on Ru, Rh and Ir, derived from measurements, the mean absolute error was 0.33 eV (29% of the mean size) in rev-vdW-DF2, 0.49 (43%) in r²SCAN+rVV10, 0.33 (29%) in optB88-vdW and 0.29 (25%) in RPBE. In rev-vdW-DF2, all of them were too strong. RPBE's error is mostly that of NH₃ and two alkanes, which it binds too weakly or not at all. In rev-vdW-DF2, 7 differences between them of over 0.2 eV (0.61 on average) were 25% off, and 100% had the right sign. So rev-vdW-DF2 missed our pass mark (0.2 eV and 25%, with differences under 50% off and 85% right in sign). Trends between faces are barely tested. No measured case had a halogen, a precursor or a large ligand, or was on Mo or a compound.", "That check is of clean faces. Among spectators only two values were checked, water's binding among O on Ru and CO's barrier to burning among O on Rh (with 0.44 of a layer, against the measured 0.5), and the mean absolute error was 0.18 eV (20% of the mean size) in rev-vdW-DF2, 0.33 (37%) in r²SCAN+rVV10, 0.18 (21%) in optB88-vdW and 0.27 (30%) in RPBE. These are too few for a pass.", "A lower arrangement may exist. A fragment that is no step's reactant has seldom had such a start.", "Of 161 random states and tops on covered faces, a search twice as long from another seed found one lower by over 0.1 eV for 29 (18%), by 1.12 eV at most, and only a higher one for 25. It found one for 1 of the 2 that had none.", "In 14 random cases with no spin in the narrower cells, VASP's r²SCAN+rVV10 gave the saddles' heights over their two ends within 0.008 eV of this program's on average (1.0% of their mean size), and 0.04 eV at worst."], "search": "The learned potential PET-MAD relaxed 112 starts, and then 64 changes to the lowest. Another learned potential relaxed the lowest again, with more starts. DFT relaxed 5 of the proposed structures.", "reaction": "2 HCl(g) + SiH4(g) → SiHCl2* + 2.5 H2(g)", "its_energy_eV": {"covered": {"rev-vdW-DF2": -2.18, "r²SCAN+rVV10": -2.18, "optB88-vdW": -2.4, "RPBE": -1.44, "range": "0.96 eV, 47% of their mean size (0.22 eV without RPBE)", "signs": "agree"}, "clean": {"rev-vdW-DF2": -3.1, "r²SCAN+rVV10": -3.28, "optB88-vdW": -3.05, "RPBE": -2.16}}, "rise_from_the_clean_face_eV": {"rev-vdW-DF2": 0.92, "r²SCAN+rVV10": 1.1, "optB88-vdW": 0.66, "RPBE": 0.72, "range": "0.44 eV, 52% of their mean size (0.44 eV without RPBE)", "signs": "agree"}, "in_rev-vdW-DF2": {"bonded": "Si to 1 Si", "bonded_on_the_clean_face": "Si to 2 Ru; H to 1 Ru", "bonds_to_the_slab_Å": {"Si2–Si(l)": [2.35]}, "own_bonds_Å": {"Cl1–Si2": 2.08, "Si2–H3": 1.49, "Si2–Cl4": 2.08}, "bader_charge_e": -0.24, "bader_charges_e": {"Cl1": -0.75, "Si2": 1.87, "H3": -0.62, "Cl4": -0.75}, "work_function_eV": {"the_layer_alone": 4.31, "with_it": 4.78}, "wavenumbers_cm-1": "17 31 38 101 108 188 280 480 517 701 733 2134", "structure_Å": "Cl1 0.00 0.00 5.55; Si2 1.26 -1.60 5.09; H3 0.84 -2.72 5.98; Cl4 3.19 -1.08 5.66; Si(l) 1.14 -2.01 2.77"}, "run_times": ["a search for a fragment's layers with the learned potential PET-MAD (84 atoms): 1,604 s on 16 vCPUs (AMD EPYC).", "anneals by molecular dynamics, and relaxations with a learned potential, and not DFT (78 atoms): 102 s on one shared H100.", "relaxations with a learned potential, and not DFT, 2 runs (78 to 82 atoms): 2 to 17 s each on one shared H100.", "rev-vdW-DF2 relaxation of a slab in our DFT code, 10 runs (78 to 82 atoms): 53 to 329 s each on 16 vCPUs (AMD EPYC, Intel Xeon).", "rev-vdW-DF2 single point on a slab in our DFT code, with a search for lower electronic states, 4 runs (78 to 82 atoms): 32 to 235 s each on 16 vCPUs (AMD EPYC, Intel Xeon).", "a search for a fragment's poses with the learned potential PET-MAD (82 atoms): 442 s on 16 vCPUs (AMD EPYC).", "r²SCAN+rVV10 single point on a slab in our DFT code, with a search for lower electronic states, 2 runs (78 to 82 atoms): 114 to 148 s each on 16 vCPUs (AMD EPYC, Intel Xeon).", "optB88-vdW single point on a slab in our DFT code, with a search for lower electronic states, 2 runs (78 to 82 atoms): 28 to 37 s each on 16 vCPUs (AMD EPYC).", "RPBE single point on a slab in our DFT code, with a search for lower electronic states, 2 runs (78 to 82 atoms): 26 to 67 s each on 16 vCPUs (AMD EPYC, Intel Xeon).", "rev-vdW-DF2 force constants of an adsorbate by finite differences in our DFT code (82 atoms): 451 s on 16 vCPUs (Intel Xeon)."]}